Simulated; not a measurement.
{"material": "amorphous Si₁₅Ge₁₂Se₇₃", "nominal_atomic_percent": {"Ge": 12.0, "Se": 73.0, "Si": 15.0}, "how_its_cells_were_made": "A learned potential (a NEP) cooled 6 melts of about 100 atoms (starting temperature 1200 K) at 0.7 K/ps, under 0.3 GPa, and another, PET-MAD, annealed them. VASP, in r²SCAN+rVV10 without spin, then relaxed each glass's atoms and volume at 0 K. The melts were cooled under a load, which was chosen to bring six trial glasses near their measured densities. So fast a quench leaves more disorder than a real glass has, and the composition may really crystallise or unmix.", "cell": "Number 2 of 6. One cell's values scatter about the glass's.", "atoms_in_the_cell": {"Ge": 12, "Se": 73, "Si": 15}, "structure": {"method": "A learned potential's quench, last relaxed in r²SCAN+rVV10 by our DFT code.", "cubic_cell_side_angstrom": 14.465, "positions_angstrom": {"Ge": [[3.05, 10.16, 7.56], [11.65, 6.41, 9.11], [4.46, 1.85, 11.53], [7.36, 5.88, 12.87], [8.37, 5.47, 4.25], [6.48, 10.36, 8.53], [2.54, 2.96, 14.44], [3.39, 7.71, 0.68], [8.86, 6.14, 7.75], [5.34, 13.68, 13.51], [3.56, 2.29, 7.85], [0.73, 10.98, 10.16]], "Se": [[6.71, 11.76, 13.64], [6.66, 12.67, 8.09], [1.13, 6.32, 12.18], [14.19, 12.63, 11.57], [13.15, 9.6, 13.38], [9.65, 9.76, 13.18], [7.1, 4.01, 5.66], [13.87, 13.7, 5.88], [6.43, 8.0, 13.54], [10.21, 13.02, 4.89], [4.22, 7.54, 12.93], [2.05, 9.94, 11.82], [9.04, 9.84, 1.02], [4.18, 12.83, 11.61], [9.36, 13.69, 1.11], [12.12, 7.42, 1.6], [9.03, 14.06, 10.82], [0.07, 6.99, 4.14], [7.13, 5.25, 10.71], [4.08, 9.76, 1.69], [3.08, 14.14, 5.29], [8.9, 1.03, 7.61], [4.49, 9.33, 9.24], [6.63, 5.42, 7.49], [12.12, 2.17, 1.73], [12.98, 10.02, 6.13], [11.45, 2.2, 5.31], [3.71, 5.65, 9.41], [7.88, 10.33, 10.44], [1.12, 10.53, 3.81], [1.7, 4.78, 1.31], [1.79, 8.21, 6.98], [7.46, 9.2, 6.67], [9.48, 4.17, 2.64], [9.47, 6.3, 14.0], [10.54, 4.27, 8.45], [7.96, 1.1, 4.1], [1.04, 8.22, 0.65], [2.76, 0.2, 11.61], [5.43, 8.82, 5.52], [4.33, 10.88, 5.68], [11.79, 1.28, 12.8], [3.94, 14.11, 0.96], [14.03, 3.45, 10.46], [5.37, 2.0, 9.34], [1.81, 12.04, 8.34], [11.91, 9.41, 2.85], [7.05, 11.95, 3.11], [4.21, 1.92, 1.35], [0.52, 2.41, 4.7], [13.14, 4.67, 14.11], [3.38, 3.79, 12.35], [3.68, 5.78, 2.08], [0.77, 1.36, 14.04], [9.79, 7.9, 9.01], [9.96, 6.47, 5.68], [3.17, 4.59, 7.38], [7.29, 6.96, 2.76], [11.91, 6.51, 11.42], [13.52, 9.36, 9.61], [13.3, 6.44, 7.43], [12.46, 0.66, 9.12], [6.64, 4.3, 0.08], [12.91, 0.07, 2.47], [10.12, 3.38, 10.61], [11.42, 11.16, 12.75], [1.51, 1.16, 8.26], [10.48, 12.11, 8.34], [1.16, 12.01, 0.51], [4.29, 1.67, 5.64], [6.36, 1.22, 12.8], [12.54, 5.97, 3.36], [1.75, 6.84, 9.96]], "Si": [[7.99, 11.87, 1.03], [14.07, 8.62, 7.54], [13.24, 2.4, 14.21], [10.34, 14.29, 8.96], [1.17, 0.68, 6.05], [13.78, 9.17, 4.14], [1.8, 10.12, 1.65], [0.45, 11.01, 13.06], [13.67, 5.15, 11.92], [8.21, 5.45, 1.22], [8.47, 12.29, 9.46], [9.72, 0.69, 5.51], [12.11, 2.23, 10.74], [8.66, 13.56, 3.28], [13.21, 0.96, 4.53]]}}, "density": {"method": "The volume that VASP's r²SCAN+rVV10 gave after the learned potential's quench.", "known_error": "It was about 4% under the measured density in 32 chalcogenide glasses and films.", "g_per_cm3": 3.87}, "thermal_conductivity": {"method": "Calculated by the harmonic theory of Allen and Feldman, in r²SCAN+rVV10 without spin, by our plane-wave PAW DFT code. That relaxed the cell's atoms again at its volume, to 0.003 eV/Å, and found its force constants by perturbation theory, at 300 eV and Γ. They were interpolated to 4×4×4 wavevectors, with the long-ranged forces of the Born charges. A mode's diffusivity sums its couplings to the others by the heat flux, and we gave that sum's delta function a Gaussian's standard deviation of 0.43 meV, which is four spacings of the lower half of the modes. The modes have Bose–Einstein statistics, and the structure is frozen at every temperature. Anharmonicity, the long free paths of sound waves, any electrons' heat and a film's interfaces are left out.", "known_error": "It usually reads low, and it failed its check on changes. For about 35 chalcogenide glasses and films at room temperature, it gave a median of about 0.75 of the measured value, and 0.6 to 1.15 for eight in ten. Most bulk selenides read about 0.7, as did Ge₂Sb₂Te₅, the best-measured film, while one laboratory's films and two Te-rich glasses mostly read high. It followed the changes among bulk Ge–Ga–Se glasses, but among like tellurides it did worse than assuming none. Other temperatures are unchecked, and many such glasses soften or crystallise below 600 K.", "at_300_k_w_per_m_k": 0.134, "along_x_y_and_z_at_300_k_w_per_m_k": [0.136, 0.102, 0.165], "by_temperature_w_per_m_k": {"100 K": 0.12, "150 K": 0.127, "200 K": 0.131, "250 K": 0.133, "300 K": 0.134, "400 K": 0.136, "500 K": 0.137, "600 K": 0.137}}, "dielectric_response": {"method": "Perturbation theory in r²SCAN+rVV10 by our DFT code, on one shifted k-point, with the ions' part from the harmonic modes at Γ. One soft mode can dominate that part in a cell.", "known_error": "These weren't checked against measurements, and defect levels in a quenched cell's gap can inflate them. In 99 chalcogenide cells the electronic constant was a median 6% above that of a method in VASP, and the static one 9%.", "electronic_dielectric_constant": 5.66, "static_dielectric_constant": 7.41, "mean_born_charges_e": {"Ge": 2.28, "Se": -0.85, "Si": 2.32}}, "run_times": ["r²SCAN+rVV10 relaxation, perturbation theory with a field and Allen–Feldman sums in our DFT code (100 atoms): 1,123 s on 16 vCPUs (AMD EPYC)."]}